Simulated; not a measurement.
{"formula": "Ba2CuF7", "space_group": "C2/c", "property": "refractive index and optical absorption", "method": {"name": "r²SCAN by independent particles, moved to HSE06's gap, without excitons, local fields, phonons or spin–orbit coupling", "program": "dft"}, "notes": ["The onsets share the error of HSE06's gap. In our one test on a compound with trivalent Cu, Ag or Au, the mixed-valent AgO, HSE06's gap was a few tenths of an eV narrower than the measured one, though it often overstates other metals' gaps between d levels.", "Coordinates of k are in the reciprocal axes of the conventional cell.", "The remaining notes are on the crystal's structure and ground state.", "In our tests on oxides and fluorides of Cu or Ag that is beyond divalent, the gap in r²SCAN was typically 45 to 65% narrower than HSE06's, which may itself be too wide."], "caution": "Some of these results are doubtful; see the notes after them.", "values": {"refractive_index_at_long_wavelengths": 1.63, "electronic_permittivity": 2.65, "refractive_index_at_589_nm": 1.67, "refractive_index_at_589_nm_by_polarisation": {"along b": 1.52, "at 17° from c": 1.72, "at 59° from a": 1.76}, "birefringence_at_long_wavelengths": 0.198, "birefringence_at_589_nm": 0.243, "abbe_number": 16, "onset_of_direct_absorption_at_1_per_μm_eV": 2.95, "onset_above_band_gap_eV": 0.02, "onset_of_direct_absorption_at_10_per_μm_eV": 3.68, "direct_absorption_at_589_nm_per_μm": 0, "efficiency_of_an_ideal_solar_cell_0.5_μm_thick_by_direct_absorption_percent": 3.1}, "structure": {"cell": {"a": 12.308, "b": 8.178, "c": 8.421, "beta": 131.87}, "sites": [["Ba", "8f", 0.1698, 0.0886, 0.0845], ["Cu", "4e", 0, 0.3724, 0.25], ["F", "4e", 0, 0.1081, 0.25], ["F", "8f", 0.0814, 0.3783, 0.14], ["F", "8f", 0.1308, 0.1762, 0.7474], ["F", "8f", 0.1779, 0.3977, 0.4998]], "relaxed_in": "r²SCAN", "starting_structure": "a calculated one from the Alexandria database"}, "ground_state": {"method": "r²SCAN", "program": "dft", "energy_above_hull_meV_per_atom": 121, "magnetic_order": "none"}, "notes_on_the_results": {"notes": ["The shift to HSE06's gap, of 1.88 eV, is probably set by d or f levels. It would then be false for the other transitions, and this spectrum far from the real one.", "Every transition is moved up by 1.88 eV, which makes the least direct gap 2.95 eV, as in HSE06. The band gap in HSE06 is 2.93 eV, and without phonons nothing is absorbed between the two.", "The transition across r²SCAN's least direct gap, at a point near k = (0.11, 0.15, −0.11), is forbidden or nearly so: its Kane energy 2|p|²/m is under 0.01 eV. No transition at that point up to 3.0 eV higher has a mean Kane energy of 1 eV.", "Some polarisation reaches 1 per μm at 2.95 eV, but from 3.12 to 3.42 eV none does, and only at 3.56 eV do they all. The first polarisation lies along b and the last along b, 0° apart. In between, the strongest absorption falls back to 0.00 per μm, at 3.26 eV.", "Up to 10 eV, the mean ε₂, smoothed, has peaks of 1.2 at 3.8 eV, 1.2 at 5.4 eV, 3.2 at 6.6 eV and 3.4 at 7.0 eV.", "Sunlight (AM1.5G) offers 2.3 mA/cm² above the band gap of 2.93 eV, of which a film 500 nm thick on a mirror, with no reflection at its front, absorbs 1.3. With only the radiative loss of a perfect absorber with that gap, a film's efficiency would be 3.1%. That is as uncertain as the absorption near the edge.", "The shift exceeds the gap that it corrects, so the strength of the absorption near the edge is uncertain.", "A weaker band lies below the main absorption, and the onset at 1 per μm may be either's.", "If this gap lies between the filled and the empty d levels of Cu, HSE06 may overstate it, since in pyrite it sets such levels over 1 eV farther apart than GW does (Zhang and Jiang, 2021, Front. Chem. 9, 747972). The onsets would then be too high, and the index too low.", "In hindsight, the test on AgO probably shows no error of HSE06's."], "on_the_method": {"known_error": "In our test on pyrite, in which so large a shift was set by d levels, this method put the edge of absorption over 1 eV too high."}}, "run_times": {"this_property": ["HSE06 single point with band energies (20 atoms, 60 k-points, bands at 5 k-points): 59 s on 16 vCPUs (AMD EPYC).", "r²SCAN single point with independent-particle optics, 2 runs (20 atoms, 60 k-points): 23 s (1 k-point for the optics, 47 empty bands) and 11 min (86 empty bands) on 4 vCPUs (AMD EPYC).", "Together these used 60 vCPU-minutes."]}}